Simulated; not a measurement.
{"series": "on α-cristobalite SiO₂(101) with 4.9 single silanols per nm²: first Si(NCO)₄ binds at O–H and loses NCO as HNCO; and in this step HY replaces the grafted group's NCO with Y, releasing HNCO", "what_changes": "the molecule HY", "about": "These values are gathered from the members' own records, and the series may have further members that aren't given here. A pair of members is compared in the methods that have both. The methods disagree on it if two put it in opposite orders, each by more than any stated margin, and it's otherwise too close to tell if one is within that margin. Signs are counted likewise. A percentage is null where the mean size is within the margin. Agreement between methods doesn't show that they're right.", "quantities": [{"quantity": "the barrier from the lowest earlier minimum on the surface to the saddle, in eV", "methods_and_checks": ["Plane-wave PAW DFT on slabs in VASP 6.6.1, with no zero-point terms. A learned potential proposed the structures, r²SCAN+rVV10 converged them, and any other method is a single point on those. This sort of step missed our check against measurements. Against 4 measured apparent activation energies, of silanes with silica's OH and of water with Al–CH₃, with zero-point terms added, r²SCAN+rVV10 was off by 0.27 eV on average (31% of their mean size), and too low in 2. On the same structures the error was 0.26 eV (30%) in HSE06-D3(BJ), 0.28 eV (33%) in rev-vdW-DF2, 0.48 eV (56%) in RPBE. Of 5 differences over 0.3 eV between those cases, r²SCAN+rVV10 had the right sign in 3, and was off by 0.45 eV (55%) on average. One reference was measured in supercritical CO₂, and one is our slope through two measured rates. No barrier of a metal precursor, or on a nitride, was checked. As a rough test of energies, one molecule's ligand exchanges in r²SCAN+rVV10 released this share of a whole cycle's measured heat, which includes the film's condensation: 72% for Al₂O₃. These checks, and any counts of repeated searches, are from calculations in our DFT code, another code. On our DFT code's structures for 81 cases, VASP's barriers and energies differed from that code's by a mean 0.016 eV in r²SCAN+rVV10 (1.4% of their mean size), by 0.009 eV or less in HSE06-D3(BJ) and RPBE (under 1%), and by 0.031 eV in rev-vdW-DF2 (3%). In the 38 quickest of 64 cases that were repeated whole, r²SCAN+rVV10's values differed by a median 0.013 eV (1%). But three of those searches ended with another path or site, and had values up to fourfold, or 1.5 eV, apart. RPBE has no dispersion term, so can put a state that dispersion binds, as it does a large adsorbed molecule, far too high. The methods' agreement is therefore also counted without it."], "members": [{"member": "H₂O", "r²SCAN+rVV10": 0.97, "HSE06-D3(BJ)": 1.12, "rev-vdW-DF2": 0.98, "RPBE": 1.31}, {"member": "NH₃", "note": "Its own record lists a doubt.", "r²SCAN+rVV10": 1.02, "HSE06-D3(BJ)": 1.07, "rev-vdW-DF2": 1.02, "RPBE": 1.01}], "agreement": {"margin": 0.03, "all methods but RPBE": {"on_each_member's_sign": {"agree": 2, "disagree": 0}, "on_each_pair's_order": {"agree": 0, "disagree": 1}}, "all methods": {"on_each_member's_sign": {"agree": 2, "disagree": 0}, "on_each_pair's_order": {"agree": 0, "disagree": 1}}, "HSE06-D3(BJ) against r²SCAN+rVV10": {"on_each_member's_sign": {"agree": 2, "disagree": 0}, "on_each_pair's_order": {"agree": 0, "disagree": 1}, "mean_difference": 0.1, "mean_absolute_difference_as_percent_of_the_mean_size": 10.1, "mean_absolute_difference_in_changes_between_members_as_percent_of_their_mean_size": 200.0}, "rev-vdW-DF2 against r²SCAN+rVV10": {"on_each_member's_sign": {"agree": 2, "disagree": 0}, "on_each_pair's_order": {"agree": 1, "disagree": 0}, "mean_difference": 0.005, "mean_absolute_difference_as_percent_of_the_mean_size": 0.5, "mean_absolute_difference_in_changes_between_members_as_percent_of_their_mean_size": 20.0}, "RPBE against r²SCAN+rVV10": {"on_each_member's_sign": {"agree": 2, "disagree": 0}, "on_each_pair's_order": {"agree": 0, "disagree": 1}, "mean_difference": 0.165, "mean_absolute_difference_as_percent_of_the_mean_size": 17.6, "mean_absolute_difference_in_changes_between_members_as_percent_of_their_mean_size": 700.0}}}, {"quantity": "the largest rise on the whole way from the reactants to the products, any desorption included, in eV", "methods_and_checks": ["Plane-wave PAW DFT on slabs in VASP 6.6.1, with no zero-point terms. A learned potential proposed the structures, r²SCAN+rVV10 converged them, and any other method is a single point on those. This sort of step missed our check against measurements. Against 4 measured apparent activation energies, of silanes with silica's OH and of water with Al–CH₃, with zero-point terms added, r²SCAN+rVV10 was off by 0.27 eV on average (31% of their mean size), and too low in 2. On the same structures the error was 0.26 eV (30%) in HSE06-D3(BJ), 0.28 eV (33%) in rev-vdW-DF2, 0.48 eV (56%) in RPBE. Of 5 differences over 0.3 eV between those cases, r²SCAN+rVV10 had the right sign in 3, and was off by 0.45 eV (55%) on average. One reference was measured in supercritical CO₂, and one is our slope through two measured rates. No barrier of a metal precursor, or on a nitride, was checked. As a rough test of energies, one molecule's ligand exchanges in r²SCAN+rVV10 released this share of a whole cycle's measured heat, which includes the film's condensation: 72% for Al₂O₃. These checks, and any counts of repeated searches, are from calculations in our DFT code, another code. On our DFT code's structures for 81 cases, VASP's barriers and energies differed from that code's by a mean 0.016 eV in r²SCAN+rVV10 (1.4% of their mean size), by 0.009 eV or less in HSE06-D3(BJ) and RPBE (under 1%), and by 0.031 eV in rev-vdW-DF2 (3%). In the 38 quickest of 64 cases that were repeated whole, r²SCAN+rVV10's values differed by a median 0.013 eV (1%). But three of those searches ended with another path or site, and had values up to fourfold, or 1.5 eV, apart. RPBE has no dispersion term, so can put a state that dispersion binds, as it does a large adsorbed molecule, far too high. The methods' agreement is therefore also counted without it."], "members": [{"member": "H₂O", "r²SCAN+rVV10": 0.97, "HSE06-D3(BJ)": 1.12, "rev-vdW-DF2": 0.98, "RPBE": 1.31}, {"member": "NH₃", "note": "Its own record lists a doubt.", "r²SCAN+rVV10": 1.12, "HSE06-D3(BJ)": 1.07, "rev-vdW-DF2": 1.04, "RPBE": 1.01}], "agreement": {"margin": 0.03, "all methods but RPBE": {"on_each_member's_sign": {"agree": 2, "disagree": 0}, "on_each_pair's_order": {"agree": 0, "disagree": 1}}, "all methods": {"on_each_member's_sign": {"agree": 2, "disagree": 0}, "on_each_pair's_order": {"agree": 0, "disagree": 1}}, "HSE06-D3(BJ) against r²SCAN+rVV10": {"on_each_member's_sign": {"agree": 2, "disagree": 0}, "on_each_pair's_order": {"agree": 0, "disagree": 1}, "mean_difference": 0.05, "mean_absolute_difference_as_percent_of_the_mean_size": 9.6, "mean_absolute_difference_in_changes_between_members_as_percent_of_their_mean_size": 133.3}, "rev-vdW-DF2 against r²SCAN+rVV10": {"on_each_member's_sign": {"agree": 2, "disagree": 0}, "on_each_pair's_order": {"agree": 1, "disagree": 0}, "mean_difference": -0.035, "mean_absolute_difference_as_percent_of_the_mean_size": 4.3, "mean_absolute_difference_in_changes_between_members_as_percent_of_their_mean_size": 60.0}, "RPBE against r²SCAN+rVV10": {"on_each_member's_sign": {"agree": 2, "disagree": 0}, "on_each_pair's_order": {"agree": 0, "disagree": 1}, "mean_difference": 0.115, "mean_absolute_difference_as_percent_of_the_mean_size": 21.5, "mean_absolute_difference_in_changes_between_members_as_percent_of_their_mean_size": 300.0}}}, {"quantity": "the saddle's energy from the gas, in eV", "methods_and_checks": ["Plane-wave PAW DFT on slabs in VASP 6.6.1, with no zero-point terms. A learned potential proposed the structures, r²SCAN+rVV10 converged them, and any other method is a single point on those. This sort of step missed our check against measurements. Against 4 measured apparent activation energies, of silanes with silica's OH and of water with Al–CH₃, with zero-point terms added, r²SCAN+rVV10 was off by 0.27 eV on average (31% of their mean size), and too low in 2. On the same structures the error was 0.26 eV (30%) in HSE06-D3(BJ), 0.28 eV (33%) in rev-vdW-DF2, 0.48 eV (56%) in RPBE. Of 5 differences over 0.3 eV between those cases, r²SCAN+rVV10 had the right sign in 3, and was off by 0.45 eV (55%) on average. One reference was measured in supercritical CO₂, and one is our slope through two measured rates. No barrier of a metal precursor, or on a nitride, was checked. As a rough test of energies, one molecule's ligand exchanges in r²SCAN+rVV10 released this share of a whole cycle's measured heat, which includes the film's condensation: 72% for Al₂O₃. These checks, and any counts of repeated searches, are from calculations in our DFT code, another code. On our DFT code's structures for 81 cases, VASP's barriers and energies differed from that code's by a mean 0.016 eV in r²SCAN+rVV10 (1.4% of their mean size), by 0.009 eV or less in HSE06-D3(BJ) and RPBE (under 1%), and by 0.031 eV in rev-vdW-DF2 (3%). In the 38 quickest of 64 cases that were repeated whole, r²SCAN+rVV10's values differed by a median 0.013 eV (1%). But three of those searches ended with another path or site, and had values up to fourfold, or 1.5 eV, apart. RPBE has no dispersion term, so can put a state that dispersion binds, as it does a large adsorbed molecule, far too high. The methods' agreement is therefore also counted without it."], "members": [{"member": "H₂O", "r²SCAN+rVV10": 0.21, "HSE06-D3(BJ)": 0.38, "rev-vdW-DF2": 0.27, "RPBE": 0.92}, {"member": "NH₃", "note": "Its own record lists a doubt.", "r²SCAN+rVV10": 0.27, "HSE06-D3(BJ)": 0.36, "rev-vdW-DF2": 0.29, "RPBE": 0.93}], "agreement": {"margin": 0.03, "all methods but RPBE": {"on_each_member's_sign": {"agree": 2, "disagree": 0}, "on_each_pair's_order": {"agree": 0, "disagree": 0, "too_close_to_tell": 1}}, "all methods": {"on_each_member's_sign": {"agree": 2, "disagree": 0}, "on_each_pair's_order": {"agree": 0, "disagree": 0, "too_close_to_tell": 1}}, "HSE06-D3(BJ) against r²SCAN+rVV10": {"on_each_member's_sign": {"agree": 2, "disagree": 0}, "on_each_pair's_order": {"agree": 0, "disagree": 0, "too_close_to_tell": 1}, "mean_difference": 0.13, "mean_absolute_difference_as_percent_of_the_mean_size": 54.2, "mean_absolute_difference_in_changes_between_members_as_percent_of_their_mean_size": 133.3}, "rev-vdW-DF2 against r²SCAN+rVV10": {"on_each_member's_sign": {"agree": 2, "disagree": 0}, "on_each_pair's_order": {"agree": 0, "disagree": 0, "too_close_to_tell": 1}, "mean_difference": 0.04, "mean_absolute_difference_as_percent_of_the_mean_size": 16.7, "mean_absolute_difference_in_changes_between_members_as_percent_of_their_mean_size": 66.7}, "RPBE against r²SCAN+rVV10": {"on_each_member's_sign": {"agree": 2, "disagree": 0}, "on_each_pair's_order": {"agree": 0, "disagree": 0, "too_close_to_tell": 1}, "mean_difference": 0.685, "mean_absolute_difference_as_percent_of_the_mean_size": 285.4, "mean_absolute_difference_in_changes_between_members_as_percent_of_their_mean_size": 83.3}}}, {"quantity": "the adsorption energy, in eV", "methods_and_checks": ["Plane-wave PAW DFT on slabs in VASP 6.6.1, with no zero-point terms. A learned potential proposed the structures, r²SCAN+rVV10 converged them, and any other method is a single point on those. This sort of step missed our check against measurements. Against 4 measured apparent activation energies, of silanes with silica's OH and of water with Al–CH₃, with zero-point terms added, r²SCAN+rVV10 was off by 0.27 eV on average (31% of their mean size), and too low in 2. On the same structures the error was 0.26 eV (30%) in HSE06-D3(BJ), 0.28 eV (33%) in rev-vdW-DF2, 0.48 eV (56%) in RPBE. Of 5 differences over 0.3 eV between those cases, r²SCAN+rVV10 had the right sign in 3, and was off by 0.45 eV (55%) on average. One reference was measured in supercritical CO₂, and one is our slope through two measured rates. No barrier of a metal precursor, or on a nitride, was checked. As a rough test of energies, one molecule's ligand exchanges in r²SCAN+rVV10 released this share of a whole cycle's measured heat, which includes the film's condensation: 72% for Al₂O₃. These checks, and any counts of repeated searches, are from calculations in our DFT code, another code. On our DFT code's structures for 81 cases, VASP's barriers and energies differed from that code's by a mean 0.016 eV in r²SCAN+rVV10 (1.4% of their mean size), by 0.009 eV or less in HSE06-D3(BJ) and RPBE (under 1%), and by 0.031 eV in rev-vdW-DF2 (3%). In the 38 quickest of 64 cases that were repeated whole, r²SCAN+rVV10's values differed by a median 0.013 eV (1%). But three of those searches ended with another path or site, and had values up to fourfold, or 1.5 eV, apart. RPBE has no dispersion term, so can put a state that dispersion binds, as it does a large adsorbed molecule, far too high. The methods' agreement is therefore also counted without it."], "members": [{"member": "H₂O", "r²SCAN+rVV10": -0.76, "HSE06-D3(BJ)": -0.74, "rev-vdW-DF2": -0.71, "RPBE": -0.39}, {"member": "NH₃", "note": "Its own record lists a doubt.", "r²SCAN+rVV10": -0.74, "HSE06-D3(BJ)": -0.72, "rev-vdW-DF2": -0.72, "RPBE": -0.08}], "agreement": {"margin": 0.03, "all methods but RPBE": {"on_each_member's_sign": {"agree": 2, "disagree": 0}, "on_each_pair's_order": {"agree": 0, "disagree": 0, "too_close_to_tell": 1}}, "all methods": {"on_each_member's_sign": {"agree": 2, "disagree": 0}, "on_each_pair's_order": {"agree": 0, "disagree": 0, "too_close_to_tell": 1}}, "HSE06-D3(BJ) against r²SCAN+rVV10": {"on_each_member's_sign": {"agree": 2, "disagree": 0}, "on_each_pair's_order": {"agree": 0, "disagree": 0, "too_close_to_tell": 1}, "mean_difference": 0.02, "mean_absolute_difference_as_percent_of_the_mean_size": 2.7, "mean_absolute_difference_in_changes_between_members_as_percent_of_their_mean_size": null}, "rev-vdW-DF2 against r²SCAN+rVV10": {"on_each_member's_sign": {"agree": 2, "disagree": 0}, "on_each_pair's_order": {"agree": 0, "disagree": 0, "too_close_to_tell": 1}, "mean_difference": 0.035, "mean_absolute_difference_as_percent_of_the_mean_size": 4.7, "mean_absolute_difference_in_changes_between_members_as_percent_of_their_mean_size": null}, "RPBE against r²SCAN+rVV10": {"on_each_member's_sign": {"agree": 2, "disagree": 0}, "on_each_pair's_order": {"agree": 0, "disagree": 0, "too_close_to_tell": 1}, "mean_difference": 0.515, "mean_absolute_difference_as_percent_of_the_mean_size": 68.7, "mean_absolute_difference_in_changes_between_members_as_percent_of_their_mean_size": null}}}, {"quantity": "the reaction energy, in eV", "methods_and_checks": ["Plane-wave PAW DFT on slabs in VASP 6.6.1, with no zero-point terms. A learned potential proposed the structures, r²SCAN+rVV10 converged them, and any other method is a single point on those. This sort of step missed our check against measurements. Against 4 measured apparent activation energies, of silanes with silica's OH and of water with Al–CH₃, with zero-point terms added, r²SCAN+rVV10 was off by 0.27 eV on average (31% of their mean size), and too low in 2. On the same structures the error was 0.26 eV (30%) in HSE06-D3(BJ), 0.28 eV (33%) in rev-vdW-DF2, 0.48 eV (56%) in RPBE. Of 5 differences over 0.3 eV between those cases, r²SCAN+rVV10 had the right sign in 3, and was off by 0.45 eV (55%) on average. One reference was measured in supercritical CO₂, and one is our slope through two measured rates. No barrier of a metal precursor, or on a nitride, was checked. As a rough test of energies, one molecule's ligand exchanges in r²SCAN+rVV10 released this share of a whole cycle's measured heat, which includes the film's condensation: 72% for Al₂O₃. These checks, and any counts of repeated searches, are from calculations in our DFT code, another code. On our DFT code's structures for 81 cases, VASP's barriers and energies differed from that code's by a mean 0.016 eV in r²SCAN+rVV10 (1.4% of their mean size), by 0.009 eV or less in HSE06-D3(BJ) and RPBE (under 1%), and by 0.031 eV in rev-vdW-DF2 (3%). In the 38 quickest of 64 cases that were repeated whole, r²SCAN+rVV10's values differed by a median 0.013 eV (1%). But three of those searches ended with another path or site, and had values up to fourfold, or 1.5 eV, apart. RPBE has no dispersion term, so can put a state that dispersion binds, as it does a large adsorbed molecule, far too high. The methods' agreement is therefore also counted without it."], "members": [{"member": "H₂O", "r²SCAN+rVV10": -0.42, "HSE06-D3(BJ)": -0.34, "rev-vdW-DF2": -0.4, "RPBE": -0.47}, {"member": "NH₃", "note": "Its own record lists a doubt.", "r²SCAN+rVV10": 0.1, "HSE06-D3(BJ)": 0.12, "rev-vdW-DF2": 0.05, "RPBE": 0.03}], "agreement": {"margin": 0.03, "all methods but RPBE": {"on_each_member's_sign": {"agree": 2, "disagree": 0}, "on_each_pair's_order": {"agree": 1, "disagree": 0}}, "all methods": {"on_each_member's_sign": {"agree": 1, "disagree": 0, "too_close_to_tell": 1}, "on_each_pair's_order": {"agree": 1, "disagree": 0}}, "HSE06-D3(BJ) against r²SCAN+rVV10": {"on_each_member's_sign": {"agree": 2, "disagree": 0}, "on_each_pair's_order": {"agree": 1, "disagree": 0}, "mean_difference": 0.05, "mean_absolute_difference_as_percent_of_the_mean_size": 19.2, "mean_absolute_difference_in_changes_between_members_as_percent_of_their_mean_size": 11.5}, "rev-vdW-DF2 against r²SCAN+rVV10": {"on_each_member's_sign": {"agree": 2, "disagree": 0}, "on_each_pair's_order": {"agree": 1, "disagree": 0}, "mean_difference": -0.015, "mean_absolute_difference_as_percent_of_the_mean_size": 13.5, "mean_absolute_difference_in_changes_between_members_as_percent_of_their_mean_size": 13.5}, "RPBE against r²SCAN+rVV10": {"on_each_member's_sign": {"agree": 1, "disagree": 0, "too_close_to_tell": 1}, "on_each_pair's_order": {"agree": 1, "disagree": 0}, "mean_difference": -0.06, "mean_absolute_difference_as_percent_of_the_mean_size": 23.1, "mean_absolute_difference_in_changes_between_members_as_percent_of_their_mean_size": 3.8}}}]}